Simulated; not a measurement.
{"formula": "BiSCl", "space_group": "Pnma", "property": "the band gap in the modified Becke–Johnson potential, a semilocal stand-in for a hybrid", "method": {"name": "the mBJ potential, starting from the crystal as relaxed in r²SCAN+rVV10", "program": "VASP 6.6.1", "run_in": "mBJ", "in_general": "Tran and Blaha's potential (2009) is made for gaps. It is self-consistent on the ground state's structure and magnetic order, without spin–orbit coupling. In our tests against measured gaps, it erred by 0.2 eV without bias for 29 common s–p semiconductors, where r²SCAN was 0.55 too low. mBJ averaged 0.7 too low for wide-gap insulators, 0.4 for empty d shells and 1.3 for copper(I). Open d shells can be far off. VASP gives the potential and its levels, and our own scripts find the band edges.", "caveats": ["The authors of mBJ fitted its two parameters to the measured band gaps of 23 solids, and this crystal may have been among them."]}, "structure": {"cell": {"a": 7.815, "b": 3.99, "c": 9.898}, "sites": [["Bi", "4c", 0.1394, 0.25, 0.1342], ["S", "4c", 0.3225, 0.25, 0.451], ["Cl", "4c", 0.0175, 0.25, 0.6909]], "relaxed_in": "r²SCAN+rVV10", "starting_structure": "a measured one from the Crystallography Open Database"}, "values": {"band_gap_in_mBJ_in_eV": 2.55, "excess_of_the_least_direct_gap_over_the_band_gap_in_mBJ_in_eV": 0.06}, "notes_on_the_results": {"notes": ["Band gap in mBJ, by VASP, on the structure that r²SCAN+rVV10 gave: 2.55 eV, indirect, from a point near k = (0, 0.14, 0) to Γ. At their nearest, the two edges' k-points lie 0.22 Å⁻¹ apart. The least direct gap is 2.61 eV, at Γ. Here k is in the reciprocal axes of the conventional cell.", "The potential's strength c, which follows from the cell's mean of |∇ρ|/ρ, is 1.28. Becke and Johnson's own potential has c = 1.", "Band gap in r²SCAN+rVV10 itself, by our DFT code in the ground state: 2.13 eV, indirect, from a point near k = (0, 0.19, 0) to Γ."]}, "run_times": {"this_calculation": ["VASP, mBJ ground state and band-edge search (12 atoms, 36 k-points): 4.0 min on 16 vCPUs (AMD EPYC)."]}}